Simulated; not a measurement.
{"formula": "Rb4MgCdSn2", "space_group": "C2/m", "property": "Bader charges", "method": {"name": "r²SCAN, with Bader's analysis of the density", "program": "our DFT code", "known_error": "In our tests on over 100 crystals, our DFT code's and VASP's mean charges of an element differed by 0.01 e in the median, and by about 0.3 e at most, in perchlorates, where our DFT code's match a calculation with all the electrons."}, "notes": ["A Bader charge is not an oxidation state: in a salt it's usually smaller, and in an alloy it also counts how the atoms share the space.", "Our own script averages the atoms' charges, and gives any maximum of the density on a bond between two like atoms of a non-metal or metalloid to those atoms.", "The values leave out spin–orbit coupling."], "caution": "The crystal's structure or ground state is in some doubt; see the notes after the results.", "values": {"mean_charges_e": {"Rb": 0.7, "Mg": 1.1, "Cd": -0.46, "Sn": -1.72}, "mean_basin_volumes_Å3": {"Rb": 34.8, "Mg": 19.9, "Cd": 44.7, "Sn": 68.1}}, "structure": {"cell": {"a": 8.902, "b": 11.492, "c": 6.648, "beta": 90.23}, "sites": [["Rb", "8j", 0.1393, 0.3303, 0.7468], ["Mg", "2a", 0, 0, 0], ["Cd", "2c", 0, 0, 0.5], ["Sn", "4i", 0.2507, 0, 0.7508]], "relaxed_in": "r²SCAN", "starting_structure": "a calculated one from the Open Quantum Materials Database"}, "ground_state": {"method": "r²SCAN", "program": "our DFT code", "energy_above_hull_meV_per_atom": 0, "magnetic_order": "none"}, "notes_on_the_results": {"notes": ["The remaining notes are on the crystal's structure and ground state.", "In r²SCAN, a gap as narrow as this crystal's is often half the real one, or less."]}, "run_times": {"this_property": ["Our DFT code, r²SCAN single point with Bader charges (8 atoms, 144 k-points): 39 s on 4 vCPUs (Intel Xeon)."]}}